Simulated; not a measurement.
{"formula": "Nd3GaO6", "space_group": "Cmc2_1", "property": "spontaneous polarisation and its reversal", "method": {"name": "r²SCAN, by the Berry phase along a path from a relaxed non-polar structure, at 0 K", "program": "Our DFT code, with our own scripts for that structure, the path, the branch and the barrier", "known_error": "In our tests on 22 ferroelectric phases, the polarisation at 0 K was typically 28% from the one measured at finite temperature and usually too high, by half or more in all five with barriers under 5 meV per atom. At worst it was 6.6 times the measured one in SrBi₂Ta₂O₉ and 3.5 times in Sn₂P₂S₆, or 1.9 and 2.3 times other published values, which we took up only after seeing those misses. No measurement tests the barrier or the field."}, "notes": ["The polarisation by this route is the change from the reference, a non-polar structure halfway to the reversed crystal, on the one branch that the Berry phase follows over 7 points of a path from there to the crystal, which are interpolated and not relaxed. It is the charge that this route carries, and one that moves other atoms, or turns whole molecules, can give another size or the opposite sign.", "The reference was relaxed with its symmetry held, and is given with its own axes, origin and order of sites.", "The reference is the top of the path. Another route could be easier.", "The ideal field comes from the path's steepest slope of the energy against the polarisation, with the whole crystal turning over at once. Real crystals switch at far lower fields, by moving the walls between domains, if they don't break down first.", "Of six far references that were found, DFT was given only the two that a learned potential, PET-OMat, chose after relaxing each itself. No value here is the potential's.", "References were sought only in the crystal's primitive cell. An antipolar order that needs a larger cell wasn't tried, and could lie far lower, even below the crystal.", "The tests that give the known error had no compound of Nd.", "Beside a near reference, a far one is taken for the top of the polar well only where a firm path with a low barrier leads to it.", "The remaining notes are on the crystal's structure and ground state.", "Nd is calculated as trivalent, with its 4f electrons held in the core, so their moment and levels are left out. Its PAW file is pslibrary's, regenerated with an added f projector that was set by agreement with VASP.", "The gap in r²SCAN is usually too narrow, but the 4f levels that are left out, above all Pr's and Tb's, can really lie inside a wide gap, and make the real one narrower still."], "caution": "Some of these results are doubtful; see the notes after them.", "values": {"spontaneous_polarisation_μC_per_cm2": null, "switching_barrier_upper_bound_meV_per_atom": 246, "polar_well_depth_upper_bound_meV_per_atom": 246, "ideal_switching_field_upper_bound_MV_per_cm": 171, "polarisation_by_this_route_μC_per_cm2": 31.7, "its_components_along_the_axes_μC_per_cm2": {"c": 31.7}, "quanta_between_branches_μC_per_cm2": {"c": 30.1}, "shifts_along_the_polarisation_Å": {"Nd1": 0.0, "Nd2": 0.25, "Ga": 0.44, "O1": -0.21, "O2": -0.23, "O3": 0.09, "O4": 0.14}, "reference_band_gap_eV": 2.07, "reference_energy_above_the_crystal_meV_per_atom": 246, "reference_structure": {"space_group": "C2/c", "cell": {"a": 9.354, "b": 11.279, "c": 5.694, "beta": 91.2}, "sites": [["Nd", "4e", 0, 0.6095, 0.25], ["Nd", "8f", 0.2161, 0.115, 0.7256], ["Ga", "4e", 0, 0.1431, 0.25], ["O", "4a", 0, 0, 0], ["O", "4c", 0.25, 0.25, 0], ["O", "8f", 0.0912, 0.2414, 0.4589], ["O", "8f", 0.1491, 0.4998, 0.5116]]}}, "structure": {"cell": {"a": 9.224, "b": 11.56, "c": 5.605}, "sites": [["Nd", "4a", 0, 0.1041, 0], ["Nd", "8b", 0.1927, 0.3938, 0.0438], ["Ga", "4a", 0, 0.3081, 0.5778], ["O", "4a", 0, 0.285, 0.2524], ["O", "4a", 0, 0.4577, 0.7074], ["O", "8b", 0.1537, 0.2398, 0.7441], ["O", "8b", 0.1594, 0.0131, 0.2738]], "relaxed_in": "r²SCAN", "starting_structure": "a measured one from the Crystallography Open Database"}, "ground_state": {"method": "r²SCAN", "program": "our DFT code", "energy_above_hull_meV_per_atom": 0, "magnetic_order_without_4f_moments": "none"}, "notes_on_the_results": {"notes": ["The polarisation is given as this route's and not as the crystal's, since the route carries so little charge for its barrier that a field is unlikely to drive it.", "The shifts of the crystal's sites run from the reference to the crystal, and are measured from the mean of the O atoms. The largest shift in any direction is 0.81 Å, of Ga.", "The path has a gap at every point that was calculated.", "Another reference, in space group P2_1/m, lies 264 meV per atom above the crystal. Its unrelaxed path's barrier is 264 meV per atom. It gives the same polarisation.", "Another reference, in space group C2/c, lies 294 meV per atom above the crystal. Its unrelaxed path's barrier is 336 meV per atom. By that route the polarisation would be 13.4 μC/cm² along −c, since other atoms end in other places, and so more or less charge is carried across the crystal.", "The search went on to far references, which take a large shear, or a shift of over 1.2 Å for some atom or 0.56 Å as a root mean square. Their paths' values are printed only for comparison, since a real crystal may well not switch by so long a route.", "A far one, in space group P2_1/c, lies 189 meV per atom above the crystal. Its unrelaxed path's barrier is 419 meV per atom, and it carries 58.4 μC/cm²."]}, "run_times": {"this_property": ["Our DFT code, r²SCAN relaxation, 8 runs (20 atoms): from 7 s (32 k-points, 2 steps) to 18 s (36 k-points, 11 steps) on 16 vCPUs (AMD EPYC), summing to 1.8 min.", "Our DFT code, r²SCAN relaxation (20 atoms, 32 k-points, 2 steps): 17 s on 4 vCPUs (AMD EPYC).", "Our DFT code, r²SCAN single point, 4 runs (20 atoms): from 8 s (120 k-points) to 14 s (150 k-points) on 16 vCPUs (AMD EPYC), summing to 45 s.", "Our DFT code, r²SCAN single point (20 atoms, 144 k-points): 26 s on 4 vCPUs (AMD EPYC).", "Our DFT code, r²SCAN single point with band energies, 5 runs (20 atoms): from 9 s (32 k-points, bands at 76 k-points) to 22 s (90 k-points, bands at 152 k-points) on 16 vCPUs (AMD EPYC), summing to 69 s.", "Our DFT code, r²SCAN single point with band energies, 4 runs (20 atoms): from 15 s (36 k-points, bands at 10 k-points) to 23 s (32 k-points, bands at 24 k-points) on 4 vCPUs (AMD EPYC), summing to 73 s.", "Our DFT code, r²SCAN single point with Berry-phase polarisation, 13 runs (20 atoms): from 13 s (175 k-points) to 22 s (150 k-points) on 16 vCPUs (AMD EPYC), summing to 3.7 min.", "Our DFT code, r²SCAN single point with Berry-phase polarisation, 18 runs (20 atoms): from 24 s to 45 s (both of those: 80 k-points) on 4 vCPUs (AMD EPYC), summing to 11 min.", "The learned potential PET-OMat, screening of polarisation-switching paths (20 atoms, 6 paths): 33 s on 4 vCPUs (AMD EPYC).", "Together these used 2.8 vCPU-hours."]}}